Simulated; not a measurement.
{"formula": "V6CoAl", "space_group": "Pm-3", "property": "relaxed structure and formation energy", "method": {"name": "r²SCAN", "program": "dft", "known_error": "On alloys and other crystals with few anions or none in our tests, it missed measured formation enthalpies by 0.05 eV per atom and volumes by 1.5% on average. Its competing phases and elements may have used any of our builds. Put on one zero, their energies agreed within 0.13 meV per atom in nine of ten, but about one magnetic run in fifty ended in another state."}, "notes": ["A learned potential took the relaxation's first steps, and DFT finished it. No distortion of lower symmetry was looked for, except any that an order of spins or orbitals brings, so the crystal may be unstable against one.", "The hull is built from a list of measured and predicted phases of these elements, in the same method. Most of those were relaxed by a learned potential and then loosely by DFT, which in a few left the potential's cell as it was.", "In our tests the cohesive energies of 22 transition metals missed by 0.4 eV per atom on average, and a compound carries its elements' errors in proportion.", "The states at the Fermi level are averaged over about 0.1 eV.", "The formation energy is relative to bcc V, ferromagnetic fcc Co (lower in r²SCAN than its usual form) and fcc Al.", "Our list of phases has no other structure of this formula, so none was compared.", "r²SCAN puts the magnetic metals Cr, Fe and Co too low in energy beside many of their compounds, so one that has been made can seem unstable, most of all where that element is among its competing phases. In our tests, the formation energies of CoSb, Co₂P, Zr₂Co, HfCo₂, FeGe, FeSi and Cr₃Si lay about 0.1 to 0.2 eV per atom above measured ones, but those of Pt's alloys with Cr or Fe (CrPt₃, FePt, FePt₃ and Fe₃Pt) lay about as far below."], "structure": {"cell": {"a": 4.691}, "sites": [["V", "6f", 0.2432, 0, 0.5], ["Co", "1a", 0, 0, 0], ["Al", "1b", 0.5, 0.5, 0.5]], "relaxed_in": "r²SCAN", "before_relaxation": {"source": "a calculated one from the Open Quantum Materials Database", "space_group": "Pm-3", "cell": {"a": 4.696}, "sites": [["V", "6f", 0.2422, 0, 0.5], ["Co", "1a", 0, 0, 0], ["Al", "1b", 0.5, 0.5, 0.5]]}}, "values": {"formation_energy_eV_per_atom": -0.157, "energy_above_hull_meV_per_atom": 62, "cohesive_energy_eV_per_atom": 4.7, "band_gap_eV": 0.0, "states_at_fermi_level_per_eV_per_atom": 1.06, "unenhanced_sommerfeld_coefficient_mJ_per_K2_per_mol_of_atoms": 2.49, "density_g_per_cm3": 6.3, "volume_Å3_per_atom": 12.9, "magnetic_order": "none", "dimensions_of_bonding": 3, "is_polar": false, "nearest_neighbours_Å": {"V–V": 2.28, "V–Co": 2.61, "V–Al": 2.64}, "neighbours": {"V": "10 V (1 at 2.28, 1 at 2.41 and 8 at 2.87 Å), 2 Co at 2.61 Å and 2 Al at 2.64 Å", "Co": "12 V at 2.61 Å [distorted icosahedron]", "Al": "12 V at 2.64 Å [icosahedron]"}, "lowest_mixture_of_other_formulas": [{"formula": "V3Al", "space_group": "Fm-3m", "share_of_atoms": 0.5, "formation_energy_eV_per_atom": -0.278, "structure_is_from": "our own calculations"}, {"formula": "V3Co", "space_group": "Pm-3n", "share_of_atoms": 0.5, "formation_energy_eV_per_atom": -0.16, "structure_is_from": "the Materials Project"}], "energy_above_that_mixture_meV_per_atom": 62}, "notes_on_the_results": {"notes": ["The relaxed crystal is itself among the listed phases, one from OQMD.", "No lower state came from starting with parallel or opposed spins. The first, coarse run had moments, which died in the relaxation."]}, "run_times": {"relaxation_and_ground_state": ["The learned potential PET-OMat, first guess at the structure, which DFT may not use (8 atoms): 10 s on 4 vCPUs (AMD EPYC).", "r²SCAN single point, 9 runs: from 8 s (8 atoms, 432 k-points, light settings) to 35 s (8 atoms, 432 k-points, spin-polarised, light settings) on 4 vCPUs (AMD EPYC), summing to 2.6 min.", "r²SCAN single point, 5 runs (16 atoms, spin-polarised, light settings): from 11 s (6×6×6 k-mesh) to 22 s (216 k-points) on 16 vCPUs (AMD EPYC), summing to 81 s.", "r²SCAN relaxation, 2 runs (8 atoms, 432 k-points, spin-polarised): 11 s (4 steps) and 12 s (6 steps) on 16 vCPUs (AMD EPYC).", "r²SCAN single point with band energies (8 atoms, 432 k-points, bands at 121 k-points): 12 s on 4 vCPUs (AMD EPYC).", "Together these used 40 vCPU-minutes."]}}